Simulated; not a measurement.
{"formula": "FeRuSi2", "space_group": "Pmma", "property": "Bader charges", "method": {"name": "r²SCAN, with Bader's analysis of the density", "program": "our DFT code", "known_error": "In our tests on over 100 crystals, our DFT code's and VASP's mean charges of an element differed by 0.01 e in the median, and by about 0.3 e at most, in perchlorates, where our DFT code's match a calculation with all the electrons."}, "notes": ["Sites are numbered by element in the order of the structure's list, and are given only where an element's atoms differ by 0.05 e or more.", "A Bader charge is not an oxidation state: in a salt it's usually smaller, and in an alloy it also counts how the atoms share the space.", "Our own script averages the atoms' charges, and gives any maximum of the density on a bond between two like atoms of a non-metal or metalloid to those atoms.", "Electrons between the atoms, as in an electride, count as an atom's unless the density has a maximum there.", "The remaining notes are on the crystal's structure and ground state.", "r²SCAN puts the magnetic metals Cr, Fe and Co too low in energy beside many of their compounds, so one that has been made can seem unstable, most of all where that element is among its competing phases."], "values": {"mean_charges_e": {"Fe": -0.38, "Ru": -0.92, "Si": 0.65}, "charges_of_unlike_sites_e": {"Si1": 0.73, "Si2": 0.57}, "mean_basin_volumes_Å3": {"Fe": 10.9, "Ru": 15.0, "Si": 9.7}}, "structure": {"cell": {"a": 4.009, "b": 2.84, "c": 7.973}, "sites": [["Fe", "2e", 0.25, 0, 0.1192], ["Ru", "2e", 0.25, 0, 0.6309], ["Si", "2f", 0.25, 0.5, 0.3619], ["Si", "2f", 0.25, 0.5, 0.8857]], "relaxed_in": "r²SCAN", "starting_structure": "a calculated one from the Alexandria database"}, "ground_state": {"method": "r²SCAN", "program": "our DFT code", "energy_above_hull_meV_per_atom": 62, "magnetic_order": "none"}, "run_times": {"this_property": ["Our DFT code, r²SCAN single point with Bader charges (8 atoms, 936 k-points): 52 s on 4 vCPUs (Intel Xeon)."]}}